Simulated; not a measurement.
{"formula": "CdCl2", "space_group": "R-3m", "property": "the optical frequencies, with the atoms that move in each", "method": {"name": "lattice dynamics at Γ, starting from the crystal as relaxed in RPBE", "program": "our DFT code", "run_in": "RPBE", "as_run": ["Our DFT code calculated the vibrations at Γ by perturbation theory in RPBE, for the relaxed crystal."], "in_general": "The harmonic frequencies at the zone centre of the primitive cell are calculated in the ground state's own method and magnetic order, for a metal or an insulator. They leave out the longitudinal shift, anharmonicity and the rest of the zone, so they can't show that a crystal is stable. Against 15 or more crystals' measurements, r²SCAN's and HSE06's highest frequency was typically 2 or 3% off, more if soft. Our DFT code gives the force constants, or VASP the forces on displaced atoms, from which our own scripts take them. The scripts impose the crystal's symmetry and the acoustic sum rule, and find the modes."}, "notes": ["Our DFT code calculated the vibrations at Γ by perturbation theory in RPBE, for the relaxed crystal."], "caution": "Some of these results are doubtful; see the notes after them.", "values": {"lowest_optical_vibration_at_Γ_in_cm⁻¹": 104, "highest_vibration_at_Γ_without_the_longitudinal_shift_in_cm⁻¹": 196}, "structure": {"cell": {"a": 3.985, "c": 21.679}, "sites": [["Cd", "3a", 0, 0, 0], ["Cl", "6c", 0, 0, 0.267]], "relaxed_in": "RPBE", "starting_structure": "a measured one from the Crystallography Open Database"}, "notes_on_the_results": {"notes": ["Optical vibrations at Γ in cm⁻¹, each with the element that has the largest share of its kinetic energy: 104 (×2, 100% Cl), 123 (×2, 61% Cl), 193 (61% Cl), 196 (100% Cl). In a polar crystal these are the transverse frequencies.", "Each element's frequency in cm⁻¹, if one of its atoms moved in every primitive cell, all in step, with the other atoms held, as a root mean square over sites and directions: Cd 93 and Cl 130. That leaves out the forces between an atom and its own copies, the nearest 4.0 Å away, so an atom that moved alone could be far faster. The root mean square of all the frequencies at Γ, with the three acoustic ones as zero, is 119 cm⁻¹."], "on_the_method": {"caveats": ["Its layers, chains or molecules are all but unbound in this functional, so its volume probably depends on where the relaxation stopped."]}}, "run_times": {"this_calculation": ["Our DFT code, RPBE DFPT Γ-point phonons with their ground state (3 atoms, 108 k-points): 11 s on 4 vCPUs (AMD EPYC)."]}}